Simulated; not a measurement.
{"formula": "GaMo4Se4S4", "space_group": "F-43m", "property": "magnetic ground state among collinear orders", "method": {"name": "r²SCAN", "program": "dft", "known_error": "On insulators without a U in our tests, it told rightly whether a magnet has a net moment or is an antiferromagnet in 124 of 135, missed measured ordered moments by 0.4 μB on average, and gave an order to 9 of 22 that really have none. Its competing phases and elements may have used any of our builds. Put on one zero, their energies agreed within 0.13 meV per atom in nine of ten, but about one magnetic run in fifty ended in another state."}, "notes": ["The moments are spins alone, and a site's is that within a sphere whose radius is about 0.4 of its atom's shortest bond."], "caution": "Some of these results are doubtful; see the notes after them.", "values": {"magnetic_order": "ferromagnetic", "kind_of_order_is_decided_in_this_method": false, "net_moment_μB_per_formula_unit": 1.0, "magnetisation_T": 0.045, "site_moments_μB": {"Mo": 0.17}, "list_of_orders_from_another_structure_or_filling": [{"order": "parallel spins", "energy_meV_per_magnetic_atom": 0}, {"order": "spins opposed in 3/5 of the Mo–Mo pairs at 4.33 Å", "energy_meV_per_magnetic_atom": 0.5}, {"order": "spins opposed in 4/5 of the Mo–Mo pairs at 4.33 Å", "energy_meV_per_magnetic_atom": 1.4}]}, "structure": {"cell": {"a": 10.114}, "sites": [["Ga", "4a", 0, 0, 0], ["Mo", "16e", 0.4019, 0.4019, 0.4019], ["Se", "16e", 0.1359, 0.1359, 0.1359], ["S", "16e", 0.6297, 0.6297, 0.6297]], "relaxed_in": "r²SCAN", "starting_structure": "a calculated one from the Materials Project"}, "ground_state": {"method": "r²SCAN", "program": "dft", "energy_above_hull_meV_per_atom": 0}, "notes_on_the_results": {"notes": ["By their coarse meshes of k-points, the list's energies can be several meV off.", "The runs in the list of orders had another structure, spin state or filling of the orbitals than the ground state, so their energies don't measure the coupling of its spins.", "The magnetic order is undecided, since the lowest states are too close to rank with confidence. One of them has opposed spins and no net moment, and the values are for another.", "This is the lowest state found from 22 collinear starts. The list's distances and energies, per Mo, are from rougher runs with fewer k-points, on one structure close to the final one. With the two compared states relaxed and with the full k-points, the best other state lies 0.5 meV per Mo higher.", "Parallel spins gain 29 meV per Mo on leaving the crystal's symmetry, under which the electrons share a degenerate level's orbitals equally. That comes from filling some of those orbitals rather than others, together with the distortion, and mostly from the filling if the atoms hardly move.", "A distortion to a lower symmetry strains the crystal by up to 0.9% and shifts atoms by up to 0.04 Å, which is averaged out in the structure that is given.", "In r²SCAN, a gap as narrow as this crystal's is often half the real one, or less."]}}